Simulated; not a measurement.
{"series": "Ions by the loss of X from InH2X, in the gas", "what_changes": "the ligand X", "about": "These values are gathered from the members' own records, and the series may have further members that aren't given here. A pair of members is compared in the methods that have both. The methods disagree on it if two put it in opposite orders, each by more than any stated margin, and it's otherwise too close to tell if one is within that margin. Signs are counted likewise. A percentage is null where the mean size is within the margin. Agreement between methods doesn't show that they're right.", "quantities": [{"quantity": "the threshold at 0 K of dissociative attachment, with the electron on what is lost, in eV", "methods_and_checks": ["A threshold is the least energy that an electron has to bring for the parts at rest, with no barrier or resonance calculated, and a negative one means that the step gives out energy. Single points in PySCF, in a triple-zeta basis with diffuse functions (quadruple zeta for CCSD(T)), on ωB97X-D3(BJ) structures, with a shared spin–orbit shift and, unless the value is vertical, zero-point energy. A member may never have been made. Each ion has the lowest form that any start reached. Other isomers weren't searched for, and may lie lower. Thresholds of attachment aren't checked against measurements."], "members": [{"member": "e⁻ + InH3 → InH2 + H⁻ (X = H)", "ωB97M-V": 2.3, "PBE0-D3(BJ)": 2.33, "r²SCAN-D4": 2.25, "B2GP-PLYP-D3(BJ)": 2.44, "CCSD(T)": 2.32}, {"member": "e⁻ + InH2Me → InH2 + CH3⁻ (X = Me)", "ωB97M-V": 2.7, "PBE0-D3(BJ)": 2.7, "r²SCAN-D4": 2.59, "B2GP-PLYP-D3(BJ)": 2.73, "CCSD(T)": 2.68}, {"member": "e⁻ + InH2Et → InH2 + C2H5⁻ (X = Et)", "ωB97M-V": 2.75, "PBE0-D3(BJ)": 2.77, "r²SCAN-D4": 2.64, "B2GP-PLYP-D3(BJ)": 2.82, "CCSD(T)": 2.75}, {"member": "e⁻ + InH2(iPr) → InH2 + iPr⁻ (X = iPr, isopropyl)", "ωB97M-V": 2.59, "PBE0-D3(BJ)": 2.56, "r²SCAN-D4": 2.41, "B2GP-PLYP-D3(BJ)": 2.64, "CCSD(T)": 2.59}, {"member": "e⁻ + InH2(tBu) → InH2 + tBu⁻ (X = tBu, tert-butyl)", "ωB97M-V": 2.35, "PBE0-D3(BJ)": 2.28, "r²SCAN-D4": 2.11, "B2GP-PLYP-D3(BJ)": 2.39, "CCSD(T)": 2.31}, {"member": "e⁻ + InH2Ph → InH2 + Ph⁻ (X = Ph)", "ωB97M-V": 2.09, "PBE0-D3(BJ)": 2.15, "r²SCAN-D4": 2.04, "B2GP-PLYP-D3(BJ)": 2.23, "CCSD(T)": 2.14}, {"member": "e⁻ + InH2(SiMe3) → InH2 + SiMe3⁻ (X = SiMe3, trimethylsilyl)", "ωB97M-V": 1.81, "PBE0-D3(BJ)": 1.87, "r²SCAN-D4": 1.77, "B2GP-PLYP-D3(BJ)": 1.94, "CCSD(T)": 1.78}, {"member": "e⁻ + InH2F → InH2 + F⁻ (X = F)", "ωB97M-V": 1.76, "PBE0-D3(BJ)": 1.71, "r²SCAN-D4": 1.76, "B2GP-PLYP-D3(BJ)": 1.72, "CCSD(T)": 1.79}, {"member": "e⁻ + InH2Cl → InH2 + Cl⁻ (X = Cl)", "ωB97M-V": 0.64, "PBE0-D3(BJ)": 0.63, "r²SCAN-D4": 0.6, "B2GP-PLYP-D3(BJ)": 0.66, "CCSD(T)": 0.67}, {"member": "e⁻ + InH2Br → InH2 + Br⁻ (X = Br)", "ωB97M-V": 0.39, "PBE0-D3(BJ)": 0.39, "r²SCAN-D4": 0.35, "B2GP-PLYP-D3(BJ)": 0.45, "CCSD(T)": 0.4}, {"member": "e⁻ + InH2I → InH2 + I⁻ (X = I)", "ωB97M-V": 0.08, "PBE0-D3(BJ)": 0.09, "r²SCAN-D4": 0.03, "B2GP-PLYP-D3(BJ)": 0.19, "CCSD(T)": 0.09}, {"member": "e⁻ + InH2(NH2) → InH2 + NH2⁻ (X = NH2, amido)", "ωB97M-V": 2.63, "PBE0-D3(BJ)": 2.62, "r²SCAN-D4": 2.54, "B2GP-PLYP-D3(BJ)": 2.63, "CCSD(T)": 2.6}, {"member": "e⁻ + InH2(NHMe) → InH2 + NHMe⁻ (X = NHMe, methylamido)", "ωB97M-V": 2.57, "PBE0-D3(BJ)": 2.55, "r²SCAN-D4": 2.47, "B2GP-PLYP-D3(BJ)": 2.64, "CCSD(T)": 2.6}, {"member": "e⁻ + InH2(NHtBu) → InH2 + NHtBu⁻ (X = NHtBu, tert-butylamido)", "ωB97M-V": 2.3, "PBE0-D3(BJ)": 2.28, "r²SCAN-D4": 2.17, "B2GP-PLYP-D3(BJ)": 2.36, "CCSD(T)": 2.31}, {"member": "e⁻ + InH2(NMe2) → InH2 + NMe2⁻ (X = NMe2, dimethylamido)", "ωB97M-V": 2.23, "PBE0-D3(BJ)": 2.16, "r²SCAN-D4": 2.06, "B2GP-PLYP-D3(BJ)": 2.32, "CCSD(T)": 2.3}, {"member": "e⁻ + InH2(NEtMe) → InH2 + NEtMe⁻ (X = NEtMe, ethylmethylamido)", "ωB97M-V": 2.1, "PBE0-D3(BJ)": 2.04, "r²SCAN-D4": 1.93, "B2GP-PLYP-D3(BJ)": 2.18, "CCSD(T)": 2.17}, {"member": "e⁻ + InH2(NEt2) → InH2 + NEt2⁻ (X = NEt2, diethylamido)", "ωB97M-V": 1.99, "PBE0-D3(BJ)": 1.93, "r²SCAN-D4": 1.81, "B2GP-PLYP-D3(BJ)": 2.08, "CCSD(T)": 2.06}, {"member": "e⁻ + InH2(NiPr2) → InH2 + NiPr2⁻ (X = NiPr2, diisopropylamido)", "ωB97M-V": 1.94, "PBE0-D3(BJ)": 1.89, "r²SCAN-D4": 1.76, "B2GP-PLYP-D3(BJ)": 2.04}, {"member": "e⁻ + InH2(hmds) → InH2 + hmds⁻ (X = hmds, bis(trimethylsilyl)amido)", "ωB97M-V": 0.92, "PBE0-D3(BJ)": 0.92, "r²SCAN-D4": 0.8, "B2GP-PLYP-D3(BJ)": 1.06}, {"member": "e⁻ + InH2(OH) → InH2 + OH⁻ (X = OH, hydroxo)", "ωB97M-V": 2.22, "PBE0-D3(BJ)": 2.2, "r²SCAN-D4": 2.19, "B2GP-PLYP-D3(BJ)": 2.2, "CCSD(T)": 2.21}, {"member": "e⁻ + InH2(OMe) → InH2 + OCH3⁻ (X = OMe, methoxo)", "ωB97M-V": 1.83, "PBE0-D3(BJ)": 1.75, "r²SCAN-D4": 1.73, "B2GP-PLYP-D3(BJ)": 1.88, "CCSD(T)": 1.88}, {"member": "e⁻ + InH2(OEt) → InH2 + OEt⁻ (X = OEt, ethoxo)", "ωB97M-V": 1.74, "PBE0-D3(BJ)": 1.65, "r²SCAN-D4": 1.61, "B2GP-PLYP-D3(BJ)": 1.78, "CCSD(T)": 1.78}, {"member": "e⁻ + InH2(OiPr) → InH2 + OiPr⁻ (X = OiPr, isopropoxo)", "ωB97M-V": 1.66, "PBE0-D3(BJ)": 1.58, "r²SCAN-D4": 1.53, "B2GP-PLYP-D3(BJ)": 1.71, "CCSD(T)": 1.71}, {"member": "e⁻ + InH2(OSiMe3) → InH2 + OSiMe3⁻ (X = OSiMe3, trimethylsiloxo)", "ωB97M-V": 1.22, "PBE0-D3(BJ)": 1.2, "r²SCAN-D4": 1.14, "B2GP-PLYP-D3(BJ)": 1.29, "CCSD(T)": 1.22}, {"member": "e⁻ + InH2(SMe) → InH2 + SMe⁻ (X = SMe, methanethiolato)", "ωB97M-V": 1.31, "PBE0-D3(BJ)": 1.35, "r²SCAN-D4": 1.29, "B2GP-PLYP-D3(BJ)": 1.4, "CCSD(T)": 1.33}], "agreement": {"margin": 0.05, "all methods": {"on_each_member's_sign": {"agree": 24, "disagree": 0, "too_close_to_tell": 1}, "on_each_pair's_order": {"agree": 270, "disagree": 4, "too_close_to_tell": 26}}, "PBE0-D3(BJ) against ωB97M-V": {"on_each_member's_sign": {"agree": 25, "disagree": 0}, "on_each_pair's_order": {"agree": 284, "disagree": 0, "too_close_to_tell": 16}, "mean_difference": -0.0208, "mean_absolute_difference_as_percent_of_the_mean_size": 2.1, "mean_absolute_difference_in_changes_between_members_as_percent_of_their_mean_size": 6.2}, "r²SCAN-D4 against ωB97M-V": {"on_each_member's_sign": {"agree": 24, "disagree": 0, "too_close_to_tell": 1}, "on_each_pair's_order": {"agree": 277, "disagree": 1, "too_close_to_tell": 22}, "mean_difference": -0.102, "mean_absolute_difference_as_percent_of_the_mean_size": 5.5, "mean_absolute_difference_in_changes_between_members_as_percent_of_their_mean_size": 8.9}, "B2GP-PLYP-D3(BJ) against ωB97M-V": {"on_each_member's_sign": {"agree": 25, "disagree": 0}, "on_each_pair's_order": {"agree": 283, "disagree": 0, "too_close_to_tell": 17}, "mean_difference": 0.0664, "mean_absolute_difference_as_percent_of_the_mean_size": 3.9, "mean_absolute_difference_in_changes_between_members_as_percent_of_their_mean_size": 6.7}, "CCSD(T) against ωB97M-V": {"on_each_member's_sign": {"agree": 23, "disagree": 0}, "on_each_pair's_order": {"agree": 236, "disagree": 0, "too_close_to_tell": 17}, "mean_difference": 0.0187, "mean_absolute_difference_as_percent_of_the_mean_size": 1.6, "mean_absolute_difference_in_changes_between_members_as_percent_of_their_mean_size": 4.8}}}, {"quantity": "the threshold at 0 K of dissociative ionisation, in eV", "methods_and_checks": ["A threshold is the least energy that an electron has to bring for the parts at rest, with no barrier or resonance calculated, and a negative one means that the step gives out energy. Single points in PySCF, in a triple-zeta basis with diffuse functions (quadruple zeta for CCSD(T)), on ωB97X-D3(BJ) structures, with a shared spin–orbit shift and, unless the value is vertical, zero-point energy. A member may never have been made. Each ion has the lowest form that any start reached. Other isomers weren't searched for, and may lie lower. The check that follows covers only the members that are marked as within it. On 16 measured thresholds of dissociative ionisation (of halomethanes, three hydrides and three carbonyls), ωB97M-V is off by a mean of 0.25 eV (2.1%), which passes the limit of 3% that was set beforehand, as do its trends."], "members": [{"member": "e⁻ + InH3 → InH2⁺ + H + 2 e⁻ (X = H)", "ωB97M-V": 9.72, "PBE0-D3(BJ)": 9.62, "r²SCAN-D4": 9.72, "B2GP-PLYP-D3(BJ)": 9.6, "CCSD(T)": 9.72}, {"member": "e⁻ + InH2Me → InH2⁺ + CH3 + 2 e⁻ (X = Me)", "ωB97M-V": 9.41, "PBE0-D3(BJ)": 9.34, "r²SCAN-D4": 9.26, "B2GP-PLYP-D3(BJ)": 9.33, "CCSD(T)": 9.41}, {"member": "e⁻ + InH2Et → InH2⁺ + C2H5 + 2 e⁻ (X = Et)", "ωB97M-V": 9.17, "PBE0-D3(BJ)": 9.08, "r²SCAN-D4": 9.0, "B2GP-PLYP-D3(BJ)": 9.12, "CCSD(T)": 9.21}, {"member": "e⁻ + InH2(iPr) → InH2⁺ + iPr + 2 e⁻ (X = iPr, isopropyl)", "ωB97M-V": 8.96, "PBE0-D3(BJ)": 8.86, "r²SCAN-D4": 8.78, "B2GP-PLYP-D3(BJ)": 8.94, "CCSD(T)": 9.04}, {"member": "e⁻ + InH2(tBu) → InH2⁺ + tBu + 2 e⁻ (X = tBu, tert-butyl)", "ωB97M-V": 8.87, "PBE0-D3(BJ)": 8.74, "r²SCAN-D4": 8.68, "B2GP-PLYP-D3(BJ)": 8.89, "CCSD(T)": 8.98}, {"member": "e⁻ + InH2Ph → InH2⁺ + Ph + 2 e⁻ (X = Ph)", "ωB97M-V": 9.88, "PBE0-D3(BJ)": 9.77, "r²SCAN-D4": 9.69, "B2GP-PLYP-D3(BJ)": 9.93, "CCSD(T)": 9.94}, {"member": "e⁻ + InH2(SiMe3) → InH2⁺ + SiMe3 + 2 e⁻ (X = SiMe3, trimethylsilyl)", "ωB97M-V": 9.39, "PBE0-D3(BJ)": 9.29, "r²SCAN-D4": 9.25, "B2GP-PLYP-D3(BJ)": 9.35, "CCSD(T)": 9.37}, {"member": "e⁻ + InH2F → InH2⁺ + F + 2 e⁻ (X = F)", "ωB97M-V": 11.75, "PBE0-D3(BJ)": 11.64, "r²SCAN-D4": 11.85, "B2GP-PLYP-D3(BJ)": 11.72, "CCSD(T)": 11.81}, {"member": "e⁻ + InH2Cl → InH2⁺ + Cl + 2 e⁻ (X = Cl)", "ωB97M-V": 10.88, "PBE0-D3(BJ)": 10.85, "r²SCAN-D4": 10.96, "B2GP-PLYP-D3(BJ)": 10.82, "CCSD(T)": 10.87}, {"member": "e⁻ + InH2Br → InH2⁺ + Br + 2 e⁻ (X = Br)", "ωB97M-V": 10.28, "PBE0-D3(BJ)": 10.36, "r²SCAN-D4": 10.47, "B2GP-PLYP-D3(BJ)": 10.33, "CCSD(T)": 10.34}, {"member": "e⁻ + InH2I → InH2⁺ + I + 2 e⁻ (X = I)", "ωB97M-V": 9.66, "PBE0-D3(BJ)": 9.77, "r²SCAN-D4": 9.83, "B2GP-PLYP-D3(BJ)": 9.75, "CCSD(T)": 9.71}, {"member": "e⁻ + InH2(NH2) → InH2⁺ + NH2 + 2 e⁻ (X = NH2, amido)", "ωB97M-V": 9.96, "PBE0-D3(BJ)": 9.86, "r²SCAN-D4": 9.87, "B2GP-PLYP-D3(BJ)": 9.92, "CCSD(T)": 10.0}, {"member": "e⁻ + InH2(NHMe) → InH2⁺ + NHMe + 2 e⁻ (X = NHMe, methylamido)", "ωB97M-V": 9.62, "PBE0-D3(BJ)": 9.53, "r²SCAN-D4": 9.52, "B2GP-PLYP-D3(BJ)": 9.64, "CCSD(T)": 9.71}, {"member": "e⁻ + InH2(NHtBu) → InH2⁺ + NHtBu + 2 e⁻ (X = NHtBu, tert-butylamido)", "ωB97M-V": 9.69, "PBE0-D3(BJ)": 9.59, "r²SCAN-D4": 9.59, "B2GP-PLYP-D3(BJ)": 9.74, "CCSD(T)": 9.8}, {"member": "e⁻ + InH2(NMe2) → InH2⁺ + NMe2 + 2 e⁻ (X = NMe2, dimethylamido)", "ωB97M-V": 9.36, "PBE0-D3(BJ)": 9.27, "r²SCAN-D4": 9.26, "B2GP-PLYP-D3(BJ)": 9.43, "CCSD(T)": 9.49}, {"member": "e⁻ + InH2(NEtMe) → InH2⁺ + NEtMe + 2 e⁻ (X = NEtMe, ethylmethylamido)", "ωB97M-V": 9.32, "PBE0-D3(BJ)": 9.24, "r²SCAN-D4": 9.24, "B2GP-PLYP-D3(BJ)": 9.39, "CCSD(T)": 9.47}, {"member": "e⁻ + InH2(NEt2) → InH2⁺ + NEt2 + 2 e⁻ (X = NEt2, diethylamido)", "ωB97M-V": 9.31, "PBE0-D3(BJ)": 9.22, "r²SCAN-D4": 9.21, "B2GP-PLYP-D3(BJ)": 9.39, "CCSD(T)": 9.47}, {"member": "e⁻ + InH2(NiPr2) → InH2⁺ + NiPr2 + 2 e⁻ (X = NiPr2, diisopropylamido)", "ωB97M-V": 9.34, "PBE0-D3(BJ)": 9.23, "r²SCAN-D4": 9.21, "B2GP-PLYP-D3(BJ)": 9.42}, {"member": "e⁻ + InH2(hmds) → InH2⁺ + hmds + 2 e⁻ (X = hmds, bis(trimethylsilyl)amido)", "ωB97M-V": 10.18, "PBE0-D3(BJ)": 10.07, "r²SCAN-D4": 10.05, "B2GP-PLYP-D3(BJ)": 10.33}, {"member": "e⁻ + InH2(OH) → InH2⁺ + OH + 2 e⁻ (X = OH, hydroxo)", "ωB97M-V": 10.59, "PBE0-D3(BJ)": 10.49, "r²SCAN-D4": 10.61, "B2GP-PLYP-D3(BJ)": 10.58, "CCSD(T)": 10.67}, {"member": "e⁻ + InH2(OMe) → InH2⁺ + OCH3 + 2 e⁻ (X = OMe, methoxo)", "ωB97M-V": 9.95, "PBE0-D3(BJ)": 9.83, "r²SCAN-D4": 9.91, "B2GP-PLYP-D3(BJ)": 10.02, "CCSD(T)": 10.1}, {"member": "e⁻ + InH2(OEt) → InH2⁺ + OEt + 2 e⁻ (X = OEt, ethoxo)", "note": "OEt keeps 1 imaginary mode, of up to 64i cm⁻¹, which pushing the atoms that way didn't remove.", "ωB97M-V": 9.94, "PBE0-D3(BJ)": 9.82, "r²SCAN-D4": 9.9, "B2GP-PLYP-D3(BJ)": 10.03, "CCSD(T)": 10.12}, {"member": "e⁻ + InH2(OiPr) → InH2⁺ + OiPr + 2 e⁻ (X = OiPr, isopropoxo)", "ωB97M-V": 10.04, "PBE0-D3(BJ)": 9.92, "r²SCAN-D4": 10.0, "B2GP-PLYP-D3(BJ)": 10.13, "CCSD(T)": 10.21}, {"member": "e⁻ + InH2(OSiMe3) → InH2⁺ + OSiMe3 + 2 e⁻ (X = OSiMe3, trimethylsiloxo)", "ωB97M-V": 10.77, "PBE0-D3(BJ)": 10.64, "r²SCAN-D4": 10.71, "B2GP-PLYP-D3(BJ)": 10.89, "CCSD(T)": 10.95}, {"member": "e⁻ + InH2(SMe) → InH2⁺ + SMe + 2 e⁻ (X = SMe, methanethiolato)", "ωB97M-V": 9.76, "PBE0-D3(BJ)": 9.75, "r²SCAN-D4": 9.79, "B2GP-PLYP-D3(BJ)": 9.77, "CCSD(T)": 9.81}], "agreement": {"margin": 0.05, "all methods": {"on_each_member's_sign": {"agree": 25, "disagree": 0}, "on_each_pair's_order": {"agree": 263, "disagree": 13, "too_close_to_tell": 24}}, "PBE0-D3(BJ) against ωB97M-V": {"on_each_member's_sign": {"agree": 25, "disagree": 0}, "on_each_pair's_order": {"agree": 276, "disagree": 1, "too_close_to_tell": 23}, "mean_difference": -0.0808, "mean_absolute_difference_as_percent_of_the_mean_size": 1.0, "mean_absolute_difference_in_changes_between_members_as_percent_of_their_mean_size": 7.5}, "r²SCAN-D4 against ωB97M-V": {"on_each_member's_sign": {"agree": 25, "disagree": 0}, "on_each_pair's_order": {"agree": 271, "disagree": 3, "too_close_to_tell": 26}, "mean_difference": -0.0576, "mean_absolute_difference_as_percent_of_the_mean_size": 1.1, "mean_absolute_difference_in_changes_between_members_as_percent_of_their_mean_size": 16.7}, "B2GP-PLYP-D3(BJ) against ωB97M-V": {"on_each_member's_sign": {"agree": 25, "disagree": 0}, "on_each_pair's_order": {"agree": 270, "disagree": 5, "too_close_to_tell": 25}, "mean_difference": 0.0264, "mean_absolute_difference_as_percent_of_the_mean_size": 0.6, "mean_absolute_difference_in_changes_between_members_as_percent_of_their_mean_size": 11.0}, "CCSD(T) against ωB97M-V": {"on_each_member's_sign": {"agree": 23, "disagree": 0}, "on_each_pair's_order": {"agree": 232, "disagree": 5, "too_close_to_tell": 16}, "mean_difference": 0.0835, "mean_absolute_difference_as_percent_of_the_mean_size": 0.9, "mean_absolute_difference_in_changes_between_members_as_percent_of_their_mean_size": 9.9}}}, {"quantity": "the threshold at 0 K of dissociative attachment, with the electron on what remains, in eV", "methods_and_checks": ["A threshold is the least energy that an electron has to bring for the parts at rest, with no barrier or resonance calculated, and a negative one means that the step gives out energy. Single points in PySCF, in a triple-zeta basis with diffuse functions (quadruple zeta for CCSD(T)), on ωB97X-D3(BJ) structures, with a shared spin–orbit shift and, unless the value is vertical, zero-point energy. A member may never have been made. Each ion has the lowest form that any start reached. Other isomers weren't searched for, and may lie lower. Thresholds of attachment aren't checked against measurements."], "members": [{"member": "e⁻ + InH3 → InH2⁻ + H (X = H)", "ωB97M-V": 1.71, "PBE0-D3(BJ)": 1.59, "r²SCAN-D4": 1.62, "B2GP-PLYP-D3(BJ)": 1.63, "CCSD(T)": 1.63}, {"member": "e⁻ + InH2Me → InH2⁻ + CH3 (X = Me)", "ωB97M-V": 1.4, "PBE0-D3(BJ)": 1.31, "r²SCAN-D4": 1.15, "B2GP-PLYP-D3(BJ)": 1.36, "CCSD(T)": 1.32}, {"member": "e⁻ + InH2Et → InH2⁻ + C2H5 (X = Et)", "ωB97M-V": 1.15, "PBE0-D3(BJ)": 1.06, "r²SCAN-D4": 0.9, "B2GP-PLYP-D3(BJ)": 1.15, "CCSD(T)": 1.12}, {"member": "e⁻ + InH2(iPr) → InH2⁻ + iPr (X = iPr, isopropyl)", "ωB97M-V": 0.94, "PBE0-D3(BJ)": 0.83, "r²SCAN-D4": 0.68, "B2GP-PLYP-D3(BJ)": 0.97, "CCSD(T)": 0.95}, {"member": "e⁻ + InH2(tBu) → InH2⁻ + tBu (X = tBu, tert-butyl)", "ωB97M-V": 0.85, "PBE0-D3(BJ)": 0.71, "r²SCAN-D4": 0.57, "B2GP-PLYP-D3(BJ)": 0.92, "CCSD(T)": 0.89}, {"member": "e⁻ + InH2Ph → InH2⁻ + Ph (X = Ph)", "ωB97M-V": 1.86, "PBE0-D3(BJ)": 1.75, "r²SCAN-D4": 1.58, "B2GP-PLYP-D3(BJ)": 1.96, "CCSD(T)": 1.85}, {"member": "e⁻ + InH2(SiMe3) → InH2⁻ + SiMe3 (X = SiMe3, trimethylsilyl)", "ωB97M-V": 1.37, "PBE0-D3(BJ)": 1.26, "r²SCAN-D4": 1.14, "B2GP-PLYP-D3(BJ)": 1.39, "CCSD(T)": 1.28}, {"member": "e⁻ + InH2F → InH2⁻ + F (X = F)", "ωB97M-V": 3.74, "PBE0-D3(BJ)": 3.62, "r²SCAN-D4": 3.74, "B2GP-PLYP-D3(BJ)": 3.75, "CCSD(T)": 3.72}, {"member": "e⁻ + InH2Cl → InH2⁻ + Cl (X = Cl)", "ωB97M-V": 2.86, "PBE0-D3(BJ)": 2.83, "r²SCAN-D4": 2.86, "B2GP-PLYP-D3(BJ)": 2.85, "CCSD(T)": 2.78}, {"member": "e⁻ + InH2Br → InH2⁻ + Br (X = Br)", "ωB97M-V": 2.26, "PBE0-D3(BJ)": 2.34, "r²SCAN-D4": 2.37, "B2GP-PLYP-D3(BJ)": 2.36, "CCSD(T)": 2.25}, {"member": "e⁻ + InH2I → InH2⁻ + I (X = I)", "ωB97M-V": 1.64, "PBE0-D3(BJ)": 1.75, "r²SCAN-D4": 1.72, "B2GP-PLYP-D3(BJ)": 1.78, "CCSD(T)": 1.62}, {"member": "e⁻ + InH2(NH2) → InH2⁻ + NH2 (X = NH2, amido)", "ωB97M-V": 1.94, "PBE0-D3(BJ)": 1.84, "r²SCAN-D4": 1.77, "B2GP-PLYP-D3(BJ)": 1.95, "CCSD(T)": 1.91}, {"member": "e⁻ + InH2(NHMe) → InH2⁻ + NHMe (X = NHMe, methylamido)", "ωB97M-V": 1.6, "PBE0-D3(BJ)": 1.5, "r²SCAN-D4": 1.42, "B2GP-PLYP-D3(BJ)": 1.67, "CCSD(T)": 1.62}, {"member": "e⁻ + InH2(NHtBu) → InH2⁻ + NHtBu (X = NHtBu, tert-butylamido)", "ωB97M-V": 1.68, "PBE0-D3(BJ)": 1.57, "r²SCAN-D4": 1.49, "B2GP-PLYP-D3(BJ)": 1.77, "CCSD(T)": 1.71}, {"member": "e⁻ + InH2(NMe2) → InH2⁻ + NMe2 (X = NMe2, dimethylamido)", "ωB97M-V": 1.34, "PBE0-D3(BJ)": 1.24, "r²SCAN-D4": 1.16, "B2GP-PLYP-D3(BJ)": 1.46, "CCSD(T)": 1.4}, {"member": "e⁻ + InH2(NEtMe) → InH2⁻ + NEtMe (X = NEtMe, ethylmethylamido)", "ωB97M-V": 1.31, "PBE0-D3(BJ)": 1.21, "r²SCAN-D4": 1.13, "B2GP-PLYP-D3(BJ)": 1.43, "CCSD(T)": 1.38}, {"member": "e⁻ + InH2(NEt2) → InH2⁻ + NEt2 (X = NEt2, diethylamido)", "ωB97M-V": 1.29, "PBE0-D3(BJ)": 1.19, "r²SCAN-D4": 1.1, "B2GP-PLYP-D3(BJ)": 1.42, "CCSD(T)": 1.38}, {"member": "e⁻ + InH2(NiPr2) → InH2⁻ + NiPr2 (X = NiPr2, diisopropylamido)", "ωB97M-V": 1.32, "PBE0-D3(BJ)": 1.21, "r²SCAN-D4": 1.1, "B2GP-PLYP-D3(BJ)": 1.45}, {"member": "e⁻ + InH2(hmds) → InH2⁻ + hmds (X = hmds, bis(trimethylsilyl)amido)", "ωB97M-V": 2.17, "PBE0-D3(BJ)": 2.04, "r²SCAN-D4": 1.94, "B2GP-PLYP-D3(BJ)": 2.36}, {"member": "e⁻ + InH2(OH) → InH2⁻ + OH (X = OH, hydroxo)", "ωB97M-V": 2.57, "PBE0-D3(BJ)": 2.46, "r²SCAN-D4": 2.5, "B2GP-PLYP-D3(BJ)": 2.61, "CCSD(T)": 2.58}, {"member": "e⁻ + InH2(OMe) → InH2⁻ + OCH3 (X = OMe, methoxo)", "ωB97M-V": 1.93, "PBE0-D3(BJ)": 1.8, "r²SCAN-D4": 1.81, "B2GP-PLYP-D3(BJ)": 2.05, "CCSD(T)": 2.01}, {"member": "e⁻ + InH2(OEt) → InH2⁻ + OEt (X = OEt, ethoxo)", "note": "OEt keeps 1 imaginary mode, of up to 64i cm⁻¹, which pushing the atoms that way didn't remove.", "ωB97M-V": 1.92, "PBE0-D3(BJ)": 1.79, "r²SCAN-D4": 1.79, "B2GP-PLYP-D3(BJ)": 2.06, "CCSD(T)": 2.03}, {"member": "e⁻ + InH2(OiPr) → InH2⁻ + OiPr (X = OiPr, isopropoxo)", "ωB97M-V": 2.02, "PBE0-D3(BJ)": 1.89, "r²SCAN-D4": 1.89, "B2GP-PLYP-D3(BJ)": 2.16, "CCSD(T)": 2.12}, {"member": "e⁻ + InH2(OSiMe3) → InH2⁻ + OSiMe3 (X = OSiMe3, trimethylsiloxo)", "ωB97M-V": 2.76, "PBE0-D3(BJ)": 2.62, "r²SCAN-D4": 2.6, "B2GP-PLYP-D3(BJ)": 2.92, "CCSD(T)": 2.86}, {"member": "e⁻ + InH2(SMe) → InH2⁻ + SMe (X = SMe, methanethiolato)", "ωB97M-V": 1.75, "PBE0-D3(BJ)": 1.72, "r²SCAN-D4": 1.68, "B2GP-PLYP-D3(BJ)": 1.8, "CCSD(T)": 1.72}], "agreement": {"margin": 0.05, "all methods": {"on_each_member's_sign": {"agree": 25, "disagree": 0}, "on_each_pair's_order": {"agree": 260, "disagree": 12, "too_close_to_tell": 28}}, "PBE0-D3(BJ) against ωB97M-V": {"on_each_member's_sign": {"agree": 25, "disagree": 0}, "on_each_pair's_order": {"agree": 274, "disagree": 1, "too_close_to_tell": 25}, "mean_difference": -0.09, "mean_absolute_difference_as_percent_of_the_mean_size": 5.8, "mean_absolute_difference_in_changes_between_members_as_percent_of_their_mean_size": 7.7}, "r²SCAN-D4 against ωB97M-V": {"on_each_member's_sign": {"agree": 25, "disagree": 0}, "on_each_pair's_order": {"agree": 271, "disagree": 3, "too_close_to_tell": 26}, "mean_difference": -0.147, "mean_absolute_difference_as_percent_of_the_mean_size": 8.9, "mean_absolute_difference_in_changes_between_members_as_percent_of_their_mean_size": 16.6}, "B2GP-PLYP-D3(BJ) against ωB97M-V": {"on_each_member's_sign": {"agree": 25, "disagree": 0}, "on_each_pair's_order": {"agree": 270, "disagree": 6, "too_close_to_tell": 24}, "mean_difference": 0.074, "mean_absolute_difference_as_percent_of_the_mean_size": 4.6, "mean_absolute_difference_in_changes_between_members_as_percent_of_their_mean_size": 11.0}, "CCSD(T) against ωB97M-V": {"on_each_member's_sign": {"agree": 23, "disagree": 0}, "on_each_pair's_order": {"agree": 232, "disagree": 6, "too_close_to_tell": 15}, "mean_difference": 0.0104, "mean_absolute_difference_as_percent_of_the_mean_size": 2.9, "mean_absolute_difference_in_changes_between_members_as_percent_of_their_mean_size": 10.0}}}]}